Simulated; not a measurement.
{"material": "amorphous Ti₀.₉Al₀.₁O₁.₉₅ on Si", "family": "amorphous insulators on silicon, germanium and other cubic channels", "design": {"channel": "Si", "host": "Ti", "guest": "Al", "share": 0.1, "nitrogen": 0}, "what": "one periodic stack of amorphous Ti₀.₉Al₀.₁O₁.₉₅ and Si(001), with two interfaces", "formula": "Al4Ti36O94Si88", "method": "A stack is periodic, with two abrupt interfaces on Si(001), and has no native oxide, interlayer, hydrogen or fixed charge. The insulator has just enough extra anions to take the electrons of the faces' cut bonds. The insulator was melted and quenched between the faces by the learned potential PET-MAD, with every mass set to 25 u, under restraints that keep the channel whole, its back bonds free of anions, the anions apart and the film unpolarised. Then r²SCAN relaxed it for up to about eight steps at one k-point, with the channel's inner planes held, and lined up the two sides by the potentials at their atoms. The insulator's edges are medians over 6 cells of the glass alone, which PET-MAD quenched and r²SCAN relaxed. They are from PBE0 with 1/ε∞ of exact exchange, in one snapshot of PET-MAD's zero-point and 300 K vibrations. The channel's edges are HSE06's at r²SCAN's lattice, with the valence edge raised as spin–orbit coupling raises r²SCAN's. The code is our DFT code, but for the channel's lattice and spin–orbit shift and the glass's ε∞, which are VASP's.", "check_against_measurements": {"summary": "This method failed its check, against internal photoemission from one group on 12 channels and photoemission from seven groups on silicon. Between channels, a change in the insulator's conduction edge over the channel's valence edge was 0.68 eV off (root mean square), where 0.5 was allowed and predicting no change gives 0.70. A change of insulator was 0.69 eV off for electrons, against 0.64, and 0.87 for holes, against 0.92. Without silica, both were about twice as far off as predicting no change. Against internal photoemission, the conduction edges of insulators other than silica lay 0.5 eV too low on silicon, on average, and 0.5 eV too high on germanium. Barriers for holes were 0.7 eV too high on average, and Al₂O₃'s and HfO₂'s on silicon 0.9 to 2.3 eV too high. Nine of the alloy channels weren't compared, SiGe among them. The channel's gap, which the barrier for electrons subtracts, is unchecked, as are the density, the permittivity and the bonds.", "properties": {}}, "caveats": ["The potential feels no long-range field, and it sets where the ions near the interface end up, and so the interface's dipole. Melting eight pairs again in r²SCAN moved their mean barriers by up to 0.7 eV, and the standard errors leave that out.", "A stack has a gap if r²SCAN gives it over 0.3 eV at its one k-point. The others are averaged in, and the mean is unsound if they are the majority.", "By our own rule, a cell is partly crystallised if its cations' strongest Bragg peak is over half a perfect crystal's. Glassy ones have 0.15 to 0.4 of it, and some lie between.", "The hybrid's gaps of these glasses can miss those of real films by about 2 eV either way. Silica's is 9.9 eV against a measured 8.9 (Afanas'ev and Stesmans, 2000)."], "against_photoemission": "This very pair wasn't compared. In the check's TiO₂ on Si, the barrier for holes is 1.13 eV above one group's measured value. This design may miss by another amount.", "this_stack": {"electron_barrier_ev": 0.234, "hole_barrier_ev": 3.403, "r2scan_gap_at_one_k_point_ev": 0.026}, "mean_of_all_stacks": {"electron_barrier_ev": 0.201, "hole_barrier_ev": 3.436, "percent_with_a_gap": 50.0}, "partly_crystallised": false, "strongest_bragg_peak_of_the_cations": 0.231, "mean_atom_of_the_channel_faces": {"bonds_to_insulator_anions": 2.0, "bonds_to_insulator_cations": 0.0, "bonds_along_the_face": 0.0, "share_with_under_four_bonds": 0.0}, "largest_force_left_ev_angstrom": 0.042, "quench_ps": 13.8, "structure_from_learned_potential": {"lattice_angstrom": [[10.88, 0.0, 0.0], [0.0, 10.88, 0.0], [0.0, 0.0, 31.711]], "sites_fractional": [["Si", 0.9731, 0.9736, 0.4284], ["Si", 0.2762, 0.2486, 0.4328], ["Si", 0.0381, 0.5284, 0.4365], ["Si", 0.2205, 0.7555, 0.4292], ["Si", 0.5233, 0.032, 0.437], ["Si", 0.7326, 0.2319, 0.4233], ["Si", 0.4624, 0.4732, 0.4327], ["Si", 0.7625, 0.7747, 0.4307], ["Si", 0.1305, 0.3721, 0.392], ["Si", 0.3815, 0.1211, 0.3864], ["Si", 0.1106, 0.8732, 0.3815], ["Si", 0.3659, 0.629, 0.3906], ["Si", 0.6156, 0.379, 0.3871], ["Si", 0.8748, 0.1205, 0.3843], ["Si", 0.6178, 0.8792, 0.3897], ["Si", 0.8764, 0.6218, 0.3919], ["Si", 0.0029, 0.2526, 0.3453], ["Si", 0.249, 0.9988, 0.3439], ["Si", 0.9911, 0.7418, 0.3423], ["Si", 0.2485, 0.4991, 0.3452], ["Si", 0.4996, 0.2495, 0.3427], ["Si", 0.7455, 0.9967, 0.3432], ["Si", 0.4968, 0.7488, 0.3461], ["Si", 0.7497, 0.5011, 0.3458], ["Si", 0.125, 0.125, 0.3002], ["Si", 0.375, 0.375, 0.3002], ["Si", 0.125, 0.625, 0.3002], ["Si", 0.375, 0.875, 0.3002], ["Si", 0.625, 0.125, 0.3002], ["Si", 0.875, 0.375, 0.3002], ["Si", 0.625, 0.625, 0.3002], ["Si", 0.875, 0.875, 0.3002], ["Si", 0.0, 0.0, 0.2573], ["Si", 0.25, 0.25, 0.2573], ["Si", 0.0, 0.5, 0.2573], ["Si", 0.25, 0.75, 0.2573], ["Si", 0.5, 0.0, 0.2573], ["Si", 0.75, 0.25, 0.2573], ["Si", 0.5, 0.5, 0.2573], ["Si", 0.75, 0.75, 0.2573], ["Si", 0.125, 0.375, 0.2144], ["Si", 0.375, 0.125, 0.2144], ["Si", 0.125, 0.875, 0.2144], ["Si", 0.375, 0.625, 0.2144], ["Si", 0.625, 0.375, 0.2144], ["Si", 0.875, 0.125, 0.2144], ["Si", 0.625, 0.875, 0.2144], ["Si", 0.875, 0.625, 0.2144], ["Si", 0.0, 0.25, 0.1715], ["Si", 0.25, 0.0, 0.1715], ["Si", 0.0, 0.75, 0.1715], ["Si", 0.25, 0.5, 0.1715], ["Si", 0.5, 0.25, 0.1715], ["Si", 0.75, 0.0, 0.1715], ["Si", 0.5, 0.75, 0.1715], ["Si", 0.75, 0.5, 0.1715], ["Si", 0.125, 0.125, 0.1287], ["Si", 0.375, 0.375, 0.1287], ["Si", 0.125, 0.625, 0.1287], ["Si", 0.375, 0.875, 0.1287], ["Si", 0.625, 0.125, 0.1287], ["Si", 0.875, 0.375, 0.1287], ["Si", 0.625, 0.625, 0.1287], ["Si", 0.875, 0.875, 0.1287], ["Si", 0.9965, 0.0063, 0.0869], ["Si", 0.2492, 0.2483, 0.0854], ["Si", 0.0025, 0.502, 0.0852], ["Si", 0.2476, 0.7464, 0.0866], ["Si", 0.4998, 0.0028, 0.0843], ["Si", 0.7473, 0.248, 0.0854], ["Si", 0.4988, 0.5015, 0.0851], ["Si", 0.7471, 0.7497, 0.0848], ["Si", 0.123, 0.3704, 0.0427], ["Si", 0.3707, 0.1254, 0.0405], ["Si", 0.1203, 0.8765, 0.0479], ["Si", 0.3666, 0.6202, 0.042], ["Si", 0.621, 0.3716, 0.0426], ["Si", 0.8736, 0.1265, 0.0418], ["Si", 0.6208, 0.8737, 0.0407], ["Si", 0.8778, 0.628, 0.0423], ["Si", 0.9797, 0.2696, 0.9981], ["Si", 0.2562, 0.9753, 0.0028], ["Si", 0.9787, 0.7846, 0.0024], ["Si", 0.262, 0.4729, 0.9982], ["Si", 0.475, 0.2709, 0.9974], ["Si", 0.7659, 0.984, 0.9995], ["Si", 0.4646, 0.7708, 0.0011], ["Si", 0.7725, 0.4763, 0.0039], ["O", 0.7647, 0.5032, 0.7636], ["O", 0.3914, 0.6092, 0.7446], ["O", 0.1742, 0.0173, 0.9637], ["O", 0.5895, 0.0646, 0.7901], ["Ti", 0.8438, 0.1881, 0.6847], ["Ti", 0.5968, 0.6004, 0.9267], ["Ti", 0.6346, 0.1314, 0.9137], ["O", 0.8116, 0.0295, 0.6972], ["O", 0.4167, 0.1056, 0.7304], ["Ti", 0.8617, 0.3871, 0.5038], ["Ti", 0.0933, 0.2435, 0.6359], ["O", 0.886, 0.2982, 0.8146], ["Ti", 0.7811, 0.6931, 0.7697], ["Ti", 0.1038, 0.86, 0.7536], ["Ti", 0.9961, 0.9382, 0.858], ["O", 0.8487, 0.3049, 0.5518], ["O", 0.6209, 0.0038, 0.8766], ["Ti", 0.6283, 0.6135, 0.5068], ["O", 0.882, 0.63, 0.8142], ["O", 0.4817, 0.216, 0.6487], ["Ti", 0.3504, 0.4497, 0.7465], ["O", 0.2576, 0.2499, 0.633], ["O", 0.2605, 0.8628, 0.4617], ["Ti", 0.09, 0.5983, 0.7199], ["Ti", 0.992, 0.5384, 0.6223], ["Ti", 0.9055, 0.4549, 0.7999], ["O", 0.0674, 0.2341, 0.8675], ["O", 0.8044, 0.2907, 0.4631], ["O", 0.9487, 0.0645, 0.8982], ["O", 0.5065, 0.4035, 0.727], ["O", 0.5111, 0.5348, 0.4765], ["O", 0.9435, 0.8512, 0.6395], ["O", 0.0411, 0.2199, 0.956], ["Ti", 0.3511, 0.1582, 0.6777], ["O", 0.2494, 0.4737, 0.7949], ["O", 0.6936, 0.7349, 0.4745], ["O", 0.3787, 0.4774, 0.6081], ["O", 0.62, 0.3089, 0.8021], ["O", 0.7002, 0.5363, 0.9645], ["O", 0.2798, 0.385, 0.8721], ["Ti", 0.3034, 0.8831, 0.573], ["Al", 0.501, 0.1911, 0.8132], ["O", 0.1428, 0.9708, 0.8802], ["O", 0.2019, 0.4739, 0.7115], ["Ti", 0.0896, 0.6219, 0.9243], ["Ti", 0.154, 0.3452, 0.8356], ["O", 0.5242, 0.4634, 0.9011], ["Ti", 0.6107, 0.4234, 0.85], ["O", 0.5208, 0.224, 0.9507], ["O", 0.5099, 0.846, 0.8009], ["O", 0.3972, 0.7152, 0.6569], ["O", 0.6125, 0.5845, 0.6564], ["O", 0.9809, 0.5719, 0.678], ["Al", 0.1065, 0.3328, 0.7313], ["O", 0.0534, 0.476, 0.8362], ["O", 0.367, 0.0719, 0.8082], ["O", 0.1573, 0.6668, 0.8757], ["O", 0.617, 0.3707, 0.5956], ["O", 0.6194, 0.6859, 0.7447], ["Ti", 0.8439, 0.6513, 0.8729], ["Ti", 0.6669, 0.5388, 0.6046], ["Ti", 0.502, 0.0865, 0.5412], ["O", 0.8329, 0.5586, 0.6032], ["O", 0.7524, 0.2297, 0.8925], ["O", 0.7469, 0.2752, 0.7193], ["O", 0.8903, 0.7608, 0.7329], ["O", 0.6004, 0.6341, 0.5638], ["O", 0.3702, 0.3746, 0.9792], ["O", 0.1924, 0.5229, 0.9567], ["O", 0.9355, 0.5699, 0.9121], ["O", 0.6907, 0.6923, 0.8929], ["O", 0.4455, 0.9697, 0.5777], ["Ti", 0.1894, 0.6186, 0.8208], ["O", 0.1369, 0.2502, 0.7819], ["O", 0.3847, 0.2936, 0.7884], ["Ti", 0.4396, 0.9575, 0.7662], ["O", 0.0497, 0.0855, 0.6245], ["O", 0.0438, 0.924, 0.7999], ["O", 0.8362, 0.0449, 0.8312], ["O", 0.283, 0.1845, 0.9156], ["O", 0.1414, 0.6049, 0.6097], ["Al", 0.1979, 0.0025, 0.4836], ["O", 0.5065, 0.2385, 0.8679], ["Ti", 0.3851, 0.3037, 0.9062], ["O", 0.8703, 0.8804, 0.9875], ["Ti", 0.2895, 0.1721, 0.769], ["O", 0.924, 0.7991, 0.8771], ["O", 0.7597, 0.4763, 0.8573], ["O", 0.4198, 0.2299, 0.5577], ["Ti", 0.5677, 0.7179, 0.689], ["O", 0.4835, 0.0178, 0.4865], ["O", 0.696, 0.8113, 0.6749], ["Ti", 0.122, 0.1063, 0.9173], ["O", 0.798, 0.2158, 0.6332], ["O", 0.1721, 0.7421, 0.7008], ["O", 0.0435, 0.0149, 0.47], ["O", 0.7439, 0.8183, 0.8051], ["O", 0.007, 0.452, 0.7525], ["O", 0.7048, 0.0513, 0.9588], ["Ti", 0.888, 0.1871, 0.8606], ["O", 0.0396, 0.9445, 0.7057], ["Ti", 0.4401, 0.3187, 0.6044], ["Ti", 0.8509, 0.8705, 0.687], ["O", 0.2667, 0.9107, 0.7517], ["O", 0.8663, 0.8764, 0.4435], ["O", 0.0274, 0.3777, 0.6129], ["O", 0.338, 0.7186, 0.5643], ["O", 0.3354, 0.6924, 0.8209], ["O", 0.2572, 0.2603, 0.7158], ["O", 0.7498, 0.5075, 0.51], ["O", 0.2471, 0.154, 0.4705], ["O", 0.0592, 0.7435, 0.9621], ["O", 0.2746, 0.0068, 0.6716], ["Ti", 0.3106, 0.8403, 0.687], ["O", 0.6494, 0.1304, 0.5587], ["O", 0.4639, 0.8595, 0.714], ["O", 0.3698, 0.3614, 0.4475], ["O", 0.0169, 0.2535, 0.6914], ["O", 0.8733, 0.3744, 0.9887], ["O", 0.6341, 0.1328, 0.4417], ["Ti", 0.6553, 0.3788, 0.7497], ["O", 0.1048, 0.6874, 0.7745], ["O", 0.1315, 0.6433, 0.4481], ["O", 0.3642, 0.8771, 0.9895], ["O", 0.5478, 0.5495, 0.8175], ["O", 0.5022, 0.7038, 0.9573], ["O", 0.2167, 0.969, 0.5376], ["Al", 0.7315, 0.2486, 0.5838], ["Ti", 0.4767, 0.6766, 0.7904], ["Ti", 0.3074, 0.6292, 0.6105], ["O", 0.2151, 0.8471, 0.6237], ["Ti", 0.0841, 0.9381, 0.6481], ["Ti", 0.6836, 0.9654, 0.8241], ["O", 0.9986, 0.4665, 0.4813]]}, "structure_after_r2scan": {"lattice_angstrom": [[10.88, 0.0, 0.0], [0.0, 10.88, 0.0], [0.0, 0.0, 31.711]], "sites_fractional": [["Si", 0.9783, 0.9744, 0.4271], ["Si", 0.2796, 0.2519, 0.4312], ["Si", 0.0412, 0.5315, 0.434], ["Si", 0.2254, 0.7571, 0.4267], ["Si", 0.528, 0.0345, 0.4353], ["Si", 0.7396, 0.2324, 0.422], ["Si", 0.4662, 0.4766, 0.4318], ["Si", 0.7682, 0.7746, 0.4293], ["Si", 0.1322, 0.3735, 0.3912], ["Si", 0.3843, 0.1223, 0.3856], ["Si", 0.1143, 0.8754, 0.3799], ["Si", 0.3699, 0.6298, 0.3892], ["Si", 0.6205, 0.3814, 0.3874], ["Si", 0.8795, 0.1208, 0.3831], ["Si", 0.6203, 0.8792, 0.3896], ["Si", 0.8793, 0.6226, 0.3907], ["Si", 0.0051, 0.2541, 0.3445], ["Si", 0.2517, 0.0013, 0.3432], ["Si", 0.9931, 0.7436, 0.3418], ["Si", 0.2502, 0.5, 0.3448], ["Si", 0.5028, 0.2517, 0.3429], ["Si", 0.7471, 0.9975, 0.3431], ["Si", 0.4993, 0.7503, 0.3454], ["Si", 0.7516, 0.5023, 0.3451], ["Si", 0.125, 0.125, 0.3002], ["Si", 0.375, 0.375, 0.3002], ["Si", 0.125, 0.625, 0.3002], ["Si", 0.375, 0.875, 0.3002], ["Si", 0.625, 0.125, 0.3002], ["Si", 0.875, 0.375, 0.3002], ["Si", 0.625, 0.625, 0.3002], ["Si", 0.875, 0.875, 0.3002], ["Si", 0.0, 0.0, 0.2573], ["Si", 0.25, 0.25, 0.2573], ["Si", 0.0, 0.5, 0.2573], ["Si", 0.25, 0.75, 0.2573], ["Si", 0.5, 0.0, 0.2573], ["Si", 0.75, 0.25, 0.2573], ["Si", 0.5, 0.5, 0.2573], ["Si", 0.75, 0.75, 0.2573], ["Si", 0.125, 0.375, 0.2144], ["Si", 0.375, 0.125, 0.2144], ["Si", 0.125, 0.875, 0.2144], ["Si", 0.375, 0.625, 0.2144], ["Si", 0.625, 0.375, 0.2144], ["Si", 0.875, 0.125, 0.2144], ["Si", 0.625, 0.875, 0.2144], ["Si", 0.875, 0.625, 0.2144], ["Si", 0.0, 0.25, 0.1715], ["Si", 0.25, 0.0, 0.1715], ["Si", 0.0, 0.75, 0.1715], ["Si", 0.25, 0.5, 0.1715], ["Si", 0.5, 0.25, 0.1715], ["Si", 0.75, 0.0, 0.1715], ["Si", 0.5, 0.75, 0.1715], ["Si", 0.75, 0.5, 0.1715], ["Si", 0.125, 0.125, 0.1287], ["Si", 0.375, 0.375, 0.1287], ["Si", 0.125, 0.625, 0.1287], ["Si", 0.375, 0.875, 0.1287], ["Si", 0.625, 0.125, 0.1287], ["Si", 0.875, 0.375, 0.1287], ["Si", 0.625, 0.625, 0.1287], ["Si", 0.875, 0.875, 0.1287], ["Si", 0.9976, 0.0057, 0.0869], ["Si", 0.2509, 0.2474, 0.0852], ["Si", 0.0042, 0.5013, 0.0852], ["Si", 0.2486, 0.7455, 0.0862], ["Si", 0.5009, 0.0023, 0.0841], ["Si", 0.7487, 0.2474, 0.085], ["Si", 0.5003, 0.5005, 0.0848], ["Si", 0.748, 0.7497, 0.0845], ["Si", 0.1266, 0.3708, 0.0422], ["Si", 0.374, 0.126, 0.0395], ["Si", 0.1231, 0.8781, 0.0474], ["Si", 0.37, 0.6201, 0.0411], ["Si", 0.6246, 0.3732, 0.0414], ["Si", 0.8768, 0.1272, 0.041], ["Si", 0.6227, 0.8749, 0.0399], ["Si", 0.8805, 0.6283, 0.0421], ["Si", 0.9837, 0.2709, 0.9978], ["Si", 0.2603, 0.9753, 0.0021], ["Si", 0.9808, 0.7859, 0.0027], ["Si", 0.2672, 0.4717, 0.9977], ["Si", 0.4805, 0.2712, 0.9965], ["Si", 0.7703, 0.984, 0.9991], ["Si", 0.4672, 0.7718, 0.0005], ["Si", 0.7784, 0.4766, 0.0032], ["O", 0.7835, 0.5124, 0.7615], ["O", 0.4026, 0.6355, 0.7469], ["O", 0.1804, 0.0177, 0.9619], ["O", 0.6034, 0.0806, 0.7877], ["Ti", 0.8519, 0.1984, 0.6851], ["Ti", 0.6079, 0.608, 0.9264], ["Ti", 0.6459, 0.1345, 0.913], ["O", 0.841, 0.038, 0.7008], ["O", 0.4351, 0.1205, 0.7272], ["Ti", 0.8733, 0.3832, 0.5017], ["Ti", 0.1333, 0.249, 0.6478], ["O", 0.9011, 0.3053, 0.8126], ["Ti", 0.8028, 0.7045, 0.7675], ["Ti", 0.1278, 0.8654, 0.7536], ["Ti", 0.0065, 0.9484, 0.8554], ["O", 0.8679, 0.3096, 0.5513], ["O", 0.6313, 0.0127, 0.8735], ["Ti", 0.6376, 0.6098, 0.5055], ["O", 0.895, 0.6422, 0.8133], ["O", 0.5127, 0.2096, 0.6449], ["Ti", 0.3676, 0.4735, 0.75], ["O", 0.2968, 0.2624, 0.6309], ["O", 0.2682, 0.8644, 0.4589], ["Ti", 0.1064, 0.6042, 0.7215], ["Ti", 0.0221, 0.5328, 0.6215], ["Ti", 0.9165, 0.4644, 0.8009], ["O", 0.0752, 0.2425, 0.867], ["O", 0.8194, 0.281, 0.4617], ["O", 0.9568, 0.0705, 0.8965], ["O", 0.519, 0.4307, 0.7256], ["O", 0.5122, 0.5414, 0.4755], ["O", 0.9652, 0.8695, 0.6381], ["O", 0.0475, 0.2231, 0.9552], ["Ti", 0.3782, 0.1556, 0.6727], ["O", 0.2733, 0.4901, 0.7999], ["O", 0.7031, 0.7311, 0.4733], ["O", 0.4106, 0.4857, 0.6063], ["O", 0.6301, 0.3216, 0.8003], ["O", 0.712, 0.5403, 0.9626], ["O", 0.2891, 0.394, 0.8742], ["Ti", 0.3218, 0.8859, 0.5707], ["Al", 0.5104, 0.2044, 0.8106], ["O", 0.1518, 0.9796, 0.8776], ["O", 0.2231, 0.4676, 0.7159], ["Ti", 0.0977, 0.6266, 0.9256], ["Ti", 0.1649, 0.3556, 0.8375], ["O", 0.5392, 0.473, 0.8989], ["Ti", 0.6241, 0.4329, 0.8487], ["O", 0.5288, 0.2258, 0.949], ["O", 0.5328, 0.8631, 0.7991], ["O", 0.4252, 0.7198, 0.6553], ["O", 0.645, 0.5943, 0.6554], ["O", 0.0105, 0.5749, 0.6764], ["Al", 0.1126, 0.339, 0.7334], ["O", 0.0657, 0.4868, 0.8363], ["O", 0.3781, 0.0875, 0.804], ["O", 0.1715, 0.6757, 0.878], ["O", 0.6418, 0.3729, 0.5955], ["O", 0.64, 0.6937, 0.7431], ["Ti", 0.8553, 0.6604, 0.8722], ["Ti", 0.6954, 0.5382, 0.6042], ["Ti", 0.5185, 0.093, 0.5396], ["O", 0.8629, 0.5509, 0.6014], ["O", 0.7606, 0.2374, 0.891], ["O", 0.7419, 0.286, 0.7158], ["O", 0.9223, 0.7635, 0.7313], ["O", 0.6284, 0.6312, 0.5632], ["O", 0.3751, 0.3734, 0.9767], ["O", 0.1967, 0.5216, 0.956], ["O", 0.9446, 0.5764, 0.9108], ["O", 0.7, 0.6982, 0.8905], ["O", 0.46, 0.978, 0.5764], ["Ti", 0.2112, 0.6334, 0.824], ["O", 0.158, 0.267, 0.7821], ["O", 0.3989, 0.3056, 0.7815], ["Ti", 0.461, 0.9696, 0.7616], ["O", 0.0892, 0.1007, 0.6287], ["O", 0.0616, 0.938, 0.7974], ["O", 0.849, 0.0573, 0.8282], ["O", 0.2916, 0.1852, 0.9127], ["O", 0.169, 0.6014, 0.6072], ["Al", 0.2061, 0.0036, 0.4817], ["O", 0.5125, 0.2491, 0.8654], ["Ti", 0.3941, 0.3047, 0.9065], ["O", 0.8729, 0.8797, 0.9856], ["Ti", 0.3025, 0.1812, 0.7642], ["O", 0.9352, 0.8082, 0.8742], ["O", 0.7765, 0.4829, 0.8531], ["O", 0.4412, 0.239, 0.5555], ["Ti", 0.5976, 0.7282, 0.6876], ["O", 0.4902, 0.0232, 0.4854], ["O", 0.7256, 0.8233, 0.6746], ["Ti", 0.1282, 0.111, 0.9176], ["O", 0.8157, 0.2099, 0.632], ["O", 0.1988, 0.7392, 0.7006], ["O", 0.051, 0.0134, 0.4684], ["O", 0.7654, 0.8363, 0.7992], ["O", 0.0224, 0.4659, 0.7536], ["O", 0.7143, 0.0517, 0.9567], ["Ti", 0.8978, 0.1956, 0.8597], ["O", 0.0697, 0.947, 0.7045], ["Ti", 0.4602, 0.3207, 0.6037], ["Ti", 0.8808, 0.8818, 0.6874], ["O", 0.2919, 0.9162, 0.7498], ["O", 0.871, 0.8773, 0.4413], ["O", 0.0617, 0.3715, 0.6195], ["O", 0.3652, 0.7226, 0.5628], ["O", 0.357, 0.7117, 0.8246], ["O", 0.235, 0.2289, 0.7067], ["O", 0.7503, 0.4944, 0.5033], ["O", 0.2508, 0.1567, 0.4687], ["O", 0.0638, 0.7479, 0.962], ["O", 0.3115, 0.002, 0.6665], ["Ti", 0.336, 0.8383, 0.6864], ["O", 0.6678, 0.1345, 0.5557], ["O", 0.493, 0.871, 0.7122], ["O", 0.3734, 0.3644, 0.4456], ["O", 0.0116, 0.2689, 0.6956], ["O", 0.8778, 0.3749, 0.9863], ["O", 0.6383, 0.1355, 0.4393], ["Ti", 0.6661, 0.3954, 0.7482], ["O", 0.1298, 0.6984, 0.7763], ["O", 0.134, 0.6469, 0.4451], ["O", 0.3655, 0.8758, 0.9874], ["O", 0.561, 0.557, 0.8148], ["O", 0.5087, 0.708, 0.956], ["O", 0.2304, 0.9677, 0.5354], ["Al", 0.751, 0.2491, 0.5829], ["Ti", 0.493, 0.6943, 0.792], ["Ti", 0.3348, 0.6334, 0.6091], ["O", 0.2328, 0.8455, 0.6206], ["Ti", 0.1126, 0.9438, 0.6473], ["Ti", 0.6946, 0.9775, 0.8212], ["O", 0.004, 0.4703, 0.4791]]}, "definitions": "The barrier for holes is the channel's valence edge less the insulator's, and that for electrons is the insulator's conduction edge less the channel's. By our own rule, the glass's valence edge passes over one filled level for every 20 anions, which in oxides usually puts it 0.2 to 0.7 eV under the highest, and with nitrogen can put it further. Its conduction edge passes over up to as many empty levels that are spread over fewer than ten atoms.", "run_times": ["r²SCAN and HSE06 on the channel's crystal in our DFT code (8 atoms): 26 s on 16 vCPUs (Intel Xeon).", "melt, quench and vibrations of the glass with PET-MAD, 6 runs (106 atoms): 2,330 to 3,290 s each on 4 vCPUs (AMD EPYC).", "r²SCAN relaxation of the glass in our DFT code, 6 runs (106 atoms): 191 to 702 s each on 16 vCPUs (AMD EPYC, Intel Xeon).", "levels of the glass in our DFT code, once with HSE06 and twice with dielectric-dependent PBE0, 6 runs (106 atoms): 245 to 395 s each on 16 vCPUs (AMD EPYC).", "melt and quench of the insulator on the channel with PET-MAD, 10 runs (222 atoms): 589 to 4,146 s each on 16 vCPUs (AMD EPYC, Intel Xeon).", "r²SCAN relaxation of the stack in our DFT code, 10 runs (222 atoms): 184 to 561 s each on 16 vCPUs (AMD EPYC, Intel Xeon)."]}